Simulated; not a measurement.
{"formula": "NbV5Mn6", "space_group": "Cmmm", "property": "relaxed structure and formation energy", "method": {"name": "r²SCAN", "program": "dft", "known_error": "On magnetic metals in our tests, it missed measured formation enthalpies by 0.08 eV per atom and volumes by 2% on average. Its competing phases and elements may have used any of our builds. Put on one zero, their energies agreed within 0.13 meV per atom in nine of ten, but about one magnetic run in fifty ended in another state."}, "notes": ["A learned potential took the relaxation's first steps, and DFT finished it. No distortion of lower symmetry was looked for, except any that an order of spins or orbitals brings, so the crystal may be unstable against one.", "The hull is built from a list of measured and predicted phases of these elements, in the same method. Most of those were relaxed by a learned potential and then loosely by DFT, which in a few left the potential's cell as it was.", "In our tests the cohesive energies of 22 transition metals missed by 0.4 eV per atom on average, and a compound carries its elements' errors in proportion.", "The states at the Fermi level are averaged over about 0.1 eV.", "A label such as V1 counts that element's sites, in the structure's order.", "The formation energy is relative to bcc Nb, bcc V and antiferromagnetic δ-Mn (lower in r²SCAN than its usual form).", "Our list of phases has no other structure of this formula, so none was compared.", "r²SCAN can give a metal moments that are too large, or that the real one lacks, and can choose the wrong order.", "r²SCAN's large moments on V made several metals' volumes over 5% too large in our tests."], "structure": {"cell": {"a": 4.253, "b": 12.768, "c": 6.018}, "sites": [["Nb", "2a", 0, 0, 0], ["V", "2d", 0, 0, 0.5], ["V", "4i", 0, 0.3316, 0], ["V", "4j", 0, 0.3334, 0.5], ["Mn", "4l", 0, 0.5, 0.2551], ["Mn", "8n", 0, 0.1687, 0.2535]], "relaxed_in": "r²SCAN", "before_relaxation": {"source": "a calculated one from the Alexandria database", "space_group": "Cmmm", "cell": {"a": 4.114, "b": 12.346, "c": 5.825}, "sites": [["Nb", "2a", 0, 0, 0], ["V", "2d", 0, 0, 0.5], ["V", "4i", 0, 0.3301, 0], ["V", "4j", 0, 0.3328, 0.5], ["Mn", "4l", 0, 0.5, 0.2578], ["Mn", "8n", 0, 0.1697, 0.2541]]}}, "values": {"formation_energy_eV_per_atom": -0.156, "energy_above_hull_meV_per_atom": 35, "cohesive_energy_eV_per_atom": 4.25, "band_gap_eV": 0.0, "states_at_fermi_level_per_eV_per_atom": 0.61, "unenhanced_sommerfeld_coefficient_mJ_per_K2_per_mol_of_atoms": 1.43, "density_g_per_cm3": 6.88, "volume_Å3_per_atom": 13.62, "magnetic_order": "ferrimagnetic", "kind_of_order_is_decided_in_this_method": true, "net_moment_μB_per_formula_unit": 2.1, "dimensions_of_bonding": 3, "is_polar": false, "nearest_neighbours_Å": {"V–Mn": 2.57, "Nb–Mn": 2.62}, "neighbours": {"Nb": "8 Mn (4 at 2.62 and 4 at 2.64 Å) and 6 V (2 at 3.01 and 4 at 3.02 Å)", "V1": "8 Mn (4 at 2.59 and 4 at 2.62 Å), 4 V at 3.01 Å and 2 Nb at 3.01 Å", "V2": "8 Mn (2 at 2.58, 4 at 2.62 and 2 at 2.64 Å), 4 V (2 at 2.98 and 2 at 3.01 Å) and 2 Nb at 3.02 Å", "V3": "8 Mn (2 at 2.57 and 6 at 2.59 Å) and 6 V at 3.01 Å", "Mn1": "6 V (4 at 2.59 and 2 at 2.64 Å), 2 Nb at 2.62 Å and 6 Mn (1 at 2.95, 4 at 3.03 and 1 at 3.07 Å)", "Mn2": "7 V at 2.57 to 2.62 Å, 1 Nb at 2.64 Å and 6 Mn (3 at 2.97, 2 at 3.03 and 1 at 3.05 Å)"}, "lowest_mixture_of_other_formulas": [{"formula": "VMn", "space_group": "Pm-3m", "share_of_atoms": 0.833, "formation_energy_eV_per_atom": -0.224, "structure_is_from": "the Materials Project"}, {"formula": "NbMn2", "space_group": "Ama2", "share_of_atoms": 0.125, "formation_energy_eV_per_atom": -0.037}, {"formula": "Nb", "share_of_atoms": 0.042}], "energy_above_that_mixture_meV_per_atom": 35}, "run_times": {"relaxation_and_ground_state": ["The learned potential PET-OMat, first guess at the structure, which DFT may not use (12 atoms): 8 s on 4 vCPUs (AMD EPYC).", "r²SCAN single point, 2 runs (12 atoms, spin-polarised): 63 s (72 k-points) and 2.1 min (162 k-points, light settings) on 4 vCPUs (AMD EPYC).", "r²SCAN relaxation, 4 runs: from 11 s (12 atoms, 216 k-points, 6 steps) to 36 s (24 atoms, 120 k-points, spin-polarised, 8 steps) on 16 vCPUs (AMD EPYC), summing to 91 s.", "r²SCAN single point, 66 runs (12 atoms): from 15 s (192 k-points, light settings) to 61 s (192 k-points, spin-polarised, light settings) on 4 vCPUs (AMD EPYC), summing to 43 min.", "r²SCAN single point, 29 runs (spin-polarised): from 15 s (12 atoms, 192 k-points, light settings) to 23 s (24 atoms, 96 k-points, light settings) on 16 vCPUs (AMD EPYC), summing to 8.6 min.", "r²SCAN single point with band energies (12 atoms, 540 k-points, bands at 220 k-points, spin-polarised): 41 s on 16 vCPUs (AMD EPYC).", "Together these used 6.0 vCPU-hours."]}}